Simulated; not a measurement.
{"formula": "KGaZrBr6", "space_group": "P-31c", "property": "spin–orbit splittings at the band edges", "method": {"name": "r²SCAN with spin–orbit coupling", "program": "dft", "known_error": "In our tests on 11 semiconductors with no atom heavier than tellurium, r²SCAN's split-off energies were typically 5% under the measured ones (in Carrier and Wei, arXiv:cond-mat/0403409), while its gaps are usually too narrow, and its spin splittings have had only one test against measurement (Sakano et al., arXiv:1205.3005)."}, "notes": ["The bands, and so the gap, were made self-consistent with spin–orbit coupling, with no atom moved.", "The crystal has an inversion, which with time reversal keeps every level twofold, so no band's spins are split.", "Coordinates of k are in the reciprocal axes of the conventional cell.", "The remaining notes are on the crystal's structure and ground state.", "The gap of a halide in r²SCAN+rVV10 is typically 25 to 35% too narrow, by our tests."], "values": {"r²SCAN_gap_without_the_coupling_eV": 2.34, "r²SCAN_gap_with_the_coupling_eV": 2.3, "valence_top_at": "H", "conduction_bottom_at": "near k = (0.31, −0.15, 0.13)", "valence_spin_splitting_meV": 0, "valence_spin_splitting_coefficient_α_eV_Å": 0, "conduction_spin_splitting_meV": 0, "conduction_spin_splitting_coefficient_α_eV_Å": 0}, "structure": {"cell": {"a": 7.466, "c": 12.864}, "sites": [["K", "2b", 0, 0, 0], ["Ga", "2c", "1/3", "2/3", 0.25], ["Zr", "2d", "2/3", "1/3", 0.25], ["Br", "12i", 0.039, 0.3844, 0.632]], "relaxed_in": "r²SCAN+rVV10", "starting_structure": "a calculated one from the Alexandria database"}, "ground_state": {"method": "r²SCAN+rVV10", "program": "dft", "energy_above_hull_meV_per_atom": 56, "magnetic_order": "none"}, "notes_on_the_results": {"notes": ["Without the coupling, neither edge is a threefold level that lies clear of the other bands, so no split-off energy is given."]}, "run_times": {"this_property": ["r²SCAN single point, 2 runs (18 atoms): 10 s (18 k-points) and 19 s (75 k-points) on 4 vCPUs (Intel Xeon).", "r²SCAN single point with band energies, 3 runs (18 atoms, 18 k-points): from 9 s (bands at 26 k-points) to 12 s (bands at 24 k-points) on 16 vCPUs (Intel Xeon), summing to 31 s.", "r²SCAN+SOC single point with band energies (18 atoms, 18 k-points, with a search for the band edges over many further k-points): 16 s on 16 vCPUs (AMD EPYC).", "Together these used 14 vCPU-minutes."]}}